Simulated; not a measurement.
{"formula": "LiCaNiF6", "space_group": "P-31c", "property": "Bader charges", "method": {"name": "r²SCAN+U (U = 2.4 eV on Ni), with Bader's analysis of the density", "program": "our DFT code", "known_error": "In our tests on over 100 crystals, our DFT code's and VASP's mean charges of an element differed by 0.01 e in the median, and by about 0.3 e at most, in perchlorates, where our DFT code's match a calculation with all the electrons."}, "notes": ["A Bader charge is not an oxidation state: in a salt it's usually smaller, and in an alloy it also counts how the atoms share the space.", "Our own script averages the atoms' charges, and gives any maximum of the density on a bond between two like atoms of a non-metal or metalloid to those atoms.", "The remaining notes are on the crystal's structure and ground state.", "In our tests on five chlorides and bromides, the gap in r²SCAN with a U was up to 1.5 eV too narrow. We have tested no fluoride, whose gap may be several eV too narrow.", "r²SCAN+U can choose the wrong magnetic order, or give one to a crystal that really has none."], "caution": "The crystal's structure or ground state is in some doubt; see the notes after the results.", "values": {"mean_charges_e": {"Li": 0.92, "Ca": 1.72, "Ni": 1.9, "F": -0.76}, "mean_basin_volumes_Å3": {"Li": 2.9, "Ca": 12.0, "Ni": 7.0, "F": 14.5}}, "structure": {"cell": {"a": 5.077, "c": 9.73}, "sites": [["Li", "2c", "1/3", "2/3", 0.25], ["Ca", "2b", 0, 0, 0], ["Ni", "2d", "2/3", "1/3", 0.25], ["F", "12i", 0.0159, 0.3648, 0.6408]], "relaxed_in": "r²SCAN+U (U = 2.4 eV on Ni)", "starting_structure": "a calculated one from the Materials Project"}, "ground_state": {"method": "r²SCAN+U", "program": "our DFT code", "energy_above_hull_meV_per_atom": 23, "magnetic_order": "antiferromagnetic", "kind_of_order_is_decided_in_this_method": false}, "notes_on_the_results": {"notes": ["The remaining notes are on the crystal's structure and ground state.", "Another structure of this formula, one from the Materials Project in space group Cc, which starts out like the crystal and relaxes to a lower minimum that is 2% smaller in volume, lies 10 meV per atom below the crystal.", "The magnetic order is undecided, since the lowest states are too close to rank with confidence.", "The gap depends on the order: in r²SCAN+U and on the same k-points, another state, with a net moment of 3.0 μB per formula unit, has a gap that is 0.05 eV narrower."]}, "run_times": {"this_property": ["Our DFT code, r²SCAN+U single point with Bader charges (18 atoms, 256 k-points, spin-polarised): 28 s on 16 vCPUs (AMD EPYC)."]}}